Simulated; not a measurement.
{"formula": "LaPtAlSi2", "space_group": "I4mm", "property": "Bader charges", "method": {"name": "r²SCAN, with Bader's analysis of the density", "program": "our DFT code", "known_error": "In our tests on over 100 crystals, our DFT code's and VASP's mean charges of an element differed by 0.01 e in the median, and by about 0.3 e at most, in perchlorates, where our DFT code's match a calculation with all the electrons."}, "notes": ["A Bader charge is not an oxidation state: in a salt it's usually smaller, and in an alloy it also counts how the atoms share the space.", "Our own script averages the atoms' charges, and gives any maximum of the density on a bond between two like atoms of a non-metal or metalloid to those atoms.", "Electrons between the atoms, as in an electride, count as an atom's unless the density has a maximum there.", "The values leave out spin–orbit coupling."], "structure": {"cell": {"a": 4.378, "c": 9.947}, "sites": [["La", "2a", 0, 0, 0], ["Pt", "2a", 0, 0, 0.3508], ["Al", "2a", 0, 0, 0.5996], ["Si", "4b", 0, 0.5, 0.2429]], "relaxed_in": "r²SCAN", "starting_structure": "a calculated one from the Open Quantum Materials Database"}, "values": {"mean_charges_e": {"La": 1.55, "Pt": -2.25, "Al": 1.47, "Si": -0.39}, "mean_basin_volumes_Å3": {"La": 21.2, "Pt": 27.1, "Al": 9.1, "Si": 18.9}}, "ground_state": {"method": "r²SCAN", "program": "our DFT code", "energy_above_hull_meV_per_atom": 83, "magnetic_order": "none"}, "run_times": {"this_property": ["Our DFT code, r²SCAN single point with Bader charges (5 atoms, 972 k-points): 17 s on 4 vCPUs (AMD EPYC)."]}}